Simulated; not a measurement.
{"formula": "Gd3WO6(BO3)", "space_group": "P6_3", "property": "Raman spectrum", "method": {"name": "harmonic modes at Γ, from force constants by displacements in r²SCAN, and Born charges and Raman tensors by perturbation theory in PBEsol, with Placzek's formula for a powder's areas at 532 nm and 300 K, off resonance", "program": "The DFT code, with our own scripts for the modes, their symmetries and their areas", "known_error": "In our tests on 11 magnets with a gap, ten of them with a U, half of 62 measured Raman lines were met within 1.2%, and nine in ten within 3.8%."}, "notes": ["Strongest means of largest area. Widths aren't calculated, and a narrow line may stand taller.", "At third order the DFT code takes a magnet only in a GGA without a U, whose gap is usually far too narrow, and the response may then be several times too large. So the lines' areas, the permittivity and any longitudinal frequency are unsettled, and nothing that rests on them counts as a value.", "Only a few kinds of bond are examined in naming a mode's motion, so it may also stretch others.", "The magnetic order has less symmetry than the atoms, and the modes are averaged over its domains, so any splitting that it causes is left out.", "Scattering by magnons is left out.", "The values leave out spin–orbit coupling.", "The remaining notes are on the crystal's structure and ground state.", "In a wide-gap oxide of Ti, V, Nb, Ta, Mo or W, the gap in r²SCAN is typically 0 to 15% below the measured edge of absorption, by our tests.", "r²SCAN can choose the wrong magnetic order, or give one to a crystal that really has none."], "caution": "The crystal's structure or ground state is in some doubt; see the notes after the results.", "values": {"lines_allowed_by_symmetry": 40, "strongest_line_cm-1": null, "strongest_line_percent_of_area": null, "strongest_line_efficiency_1e-9_per_cm_per_sr": null, "total_efficiency_1e-9_per_cm_per_sr": null, "lines": [{"frequency_cm-1": 89, "symmetry": "A", "area_percent_of_strongest": null, "kinetic_energy_and_motion": "Gd 78%, O 21%"}, {"frequency_cm-1": 95, "symmetry": "E2", "area_percent_of_strongest": null, "kinetic_energy_and_motion": "Gd 72%, W 24%"}, {"frequency_cm-1": 97, "symmetry": "E1", "area_percent_of_strongest": null, "kinetic_energy_and_motion": "Gd 79%, O 17%"}, {"frequency_cm-1": 109, "symmetry": "E2", "area_percent_of_strongest": null, "kinetic_energy_and_motion": "Gd 81%"}, {"frequency_cm-1": 120, "symmetry": "E1", "area_percent_of_strongest": null, "kinetic_energy_and_motion": "Gd 95%"}, {"frequency_cm-1": 128, "symmetry": "A", "area_percent_of_strongest": null, "kinetic_energy_and_motion": "Gd 52%, O 33%"}, {"frequency_cm-1": 134, "symmetry": "E2", "area_percent_of_strongest": null, "kinetic_energy_and_motion": "Gd 82%"}, {"frequency_cm-1": 150, "symmetry": "A", "area_percent_of_strongest": null, "kinetic_energy_and_motion": "O 71%, Gd 22%"}, {"frequency_cm-1": 155, "symmetry": "E1", "area_percent_of_strongest": null, "kinetic_energy_and_motion": "Gd 37%, W 34%, O 29%"}, {"frequency_cm-1": 173, "symmetry": "E2", "area_percent_of_strongest": null, "kinetic_energy_and_motion": "Gd 46%, O 27%, W 26%"}, {"frequency_cm-1": 183, "symmetry": "A", "area_percent_of_strongest": null, "kinetic_energy_and_motion": "Gd 50%, O 29%, W 20%"}, {"frequency_cm-1": 207, "symmetry": "E1", "area_percent_of_strongest": null, "kinetic_energy_and_motion": "O 73%"}, {"frequency_cm-1": 208, "symmetry": "E2", "area_percent_of_strongest": null, "kinetic_energy_and_motion": "O 76%"}, {"frequency_cm-1": 224, "symmetry": "A", "area_percent_of_strongest": null, "kinetic_energy_and_motion": "O 55%, Gd 28%, W 16%"}, {"frequency_cm-1": 246, "symmetry": "E2", "area_percent_of_strongest": null, "kinetic_energy_and_motion": "O 84%; shifts BO₃ groups"}, {"frequency_cm-1": 253, "symmetry": "E1", "area_percent_of_strongest": null, "kinetic_energy_and_motion": "O 79%"}, {"frequency_cm-1": 254, "symmetry": "A", "area_percent_of_strongest": null, "kinetic_energy_and_motion": "O 79%"}, {"frequency_cm-1": 289, "symmetry": "E1", "area_percent_of_strongest": null, "kinetic_energy_and_motion": "O 90%"}, {"frequency_cm-1": 293, "symmetry": "E2", "area_percent_of_strongest": null, "kinetic_energy_and_motion": "O 93%"}, {"frequency_cm-1": 298, "symmetry": "A", "area_percent_of_strongest": null, "kinetic_energy_and_motion": "O 90%"}, {"frequency_cm-1": 308, "symmetry": "E1", "area_percent_of_strongest": null, "kinetic_energy_and_motion": "O 93%"}, {"frequency_cm-1": 361, "symmetry": "E2", "area_percent_of_strongest": null, "kinetic_energy_and_motion": "O 98%; turns BO₃ groups"}, {"frequency_cm-1": 379, "symmetry": "A", "area_percent_of_strongest": null, "kinetic_energy_and_motion": "O 86%"}, {"frequency_cm-1": 393, "symmetry": "E1", "area_percent_of_strongest": null, "kinetic_energy_and_motion": "O 90%"}, {"frequency_cm-1": 431, "symmetry": "E2", "area_percent_of_strongest": null, "kinetic_energy_and_motion": "O 94%"}, {"frequency_cm-1": 491, "symmetry": "E1", "area_percent_of_strongest": null, "kinetic_energy_and_motion": "O 97%"}, {"frequency_cm-1": 493, "symmetry": "E2", "area_percent_of_strongest": null, "kinetic_energy_and_motion": "O 95%"}, {"frequency_cm-1": 538, "symmetry": "A", "area_percent_of_strongest": null, "kinetic_energy_and_motion": "O 99%"}, {"frequency_cm-1": 551, "symmetry": "E2", "area_percent_of_strongest": null, "kinetic_energy_and_motion": "O 99%"}, {"frequency_cm-1": 558, "symmetry": "E1", "area_percent_of_strongest": null, "kinetic_energy_and_motion": "O 99%"}, {"frequency_cm-1": 565, "symmetry": "A", "area_percent_of_strongest": null, "kinetic_energy_and_motion": "O 98%; stretches W–O"}, {"frequency_cm-1": 594, "symmetry": "E2", "area_percent_of_strongest": null, "kinetic_energy_and_motion": "O 92%; bends BO₃ groups"}, {"frequency_cm-1": 610, "symmetry": "E1", "area_percent_of_strongest": null, "kinetic_energy_and_motion": "O 91%; bends BO₃ groups"}, {"frequency_cm-1": 676, "symmetry": "A", "area_percent_of_strongest": null, "kinetic_energy_and_motion": "B 79%, O 21%; bends BO₃ groups"}, {"frequency_cm-1": 680, "symmetry": "E2", "area_percent_of_strongest": null, "kinetic_energy_and_motion": "O 93%; stretches W–O"}, {"frequency_cm-1": 690, "symmetry": "E1", "area_percent_of_strongest": null, "kinetic_energy_and_motion": "O 95%; stretches W–O"}, {"frequency_cm-1": 829, "symmetry": "A", "area_percent_of_strongest": null, "kinetic_energy_and_motion": "O 99%; stretches W–O"}, {"frequency_cm-1": 952, "symmetry": "A", "area_percent_of_strongest": null, "kinetic_energy_and_motion": "O 100%; stretches B–O symmetrically"}, {"frequency_cm-1": 1275, "symmetry": "E2", "area_percent_of_strongest": null, "kinetic_energy_and_motion": "B 72%, O 27%; stretches B–O antisymmetrically"}, {"frequency_cm-1": 1328, "symmetry": "E1", "area_percent_of_strongest": null, "kinetic_energy_and_motion": "B 74%, O 26%; stretches B–O antisymmetrically"}], "optical_modes_by_where_symmetry_allows_them": {"Raman": "14E2", "Raman and infrared": "13A + 13E1", "neither Raman nor infrared": "14B"}, "mean_electronic_permittivity_in_PBEsol": null}, "structure": {"cell": {"a": 8.555, "c": 5.414}, "sites": [["Gd", "6c", 0.083, 0.3583, 0], ["W", "2b", "1/3", "2/3", 0.4585], ["B", "2a", 0, 0, 0.3376], ["O", "6c", 0.0507, 0.1793, 0.3465], ["O", "6c", 0.1353, 0.619, 0.2282], ["O", "6c", 0.1988, 0.7312, 0.6648]], "relaxed_in": "r²SCAN", "starting_structure": "a calculated one from the Materials Project"}, "ground_state": {"method": "r²SCAN", "program": "dft", "energy_above_hull_meV_per_atom": 0, "magnetic_order": "ferrimagnetic", "kind_of_order_is_decided_in_this_method": false}, "notes_on_the_results": {"notes": ["By the unsettled areas, the line of largest area, at 829 cm⁻¹ and of symmetry A, has an efficiency of 176 × 10⁻⁹ per cm and steradian, and 20% of the area of all the transverse lines. Together, they have 868 × 10⁻⁹ per cm and steradian.", "In the vibration at 829 cm⁻¹, with the largest move of an atom taken as 0.1 Å, the first-order changes of length include +0.05 to +0.10 Å for W–O (1.87 to 1.98 Å long, and changing most at 1.87) and −0.07 to 0.00 Å for Gd–O (2.28 to 2.62 Å long, and changing most at 2.28).", "For the three strongest lines by the unsettled areas, the sites with at least 15% of the kinetic energy are: O3 (79%) and O2 (21%) in the A line at 829 cm⁻¹; O2 (39%), O1 (31%) and O3 (23%) in the E1 line at 308 cm⁻¹; O2 (56%) and O3 (43%) in the A line at 538 cm⁻¹. An element's sites are numbered in the structure's order.", "Polar modes are given at their transverse frequencies, with only the Raman area that is scattered within about 15 cm⁻¹ of those. Their longitudinal and oblique waves scatter at other frequencies, up to 1361 cm⁻¹, and are left out of the lines, the total and the shares.", "A separate calculation of its harmonic spectrum, by frozen waves, found no imaginary mode at its own wavevectors.", "The remaining notes are on the crystal's structure and ground state.", "The magnetic order is undecided, since the lowest states are too close to rank with confidence.", "The gap depends on the order: in r²SCAN and on the same k-points, another state, with opposed spins and no net moment, has a gap that is 0.07 eV wider."]}, "run_times": {"this_property": ["r²SCAN finite-difference Γ-point phonons with their ground state (28 atoms, 45 k-points, spin-polarised): 34 min on 16 vCPUs (AMD EPYC).", "PBEsol single point, 3 runs (28 atoms, 45 k-points, spin-polarised): 44 to 92 s each on 4 vCPUs (Intel Xeon), summing to 3.0 min.", "PBEsol single point (28 atoms, 175 k-points, spin-polarised): 42 s on 16 vCPUs (Intel Xeon).", "PBEsol DFPT Raman tensors and χ⁽²⁾ with their ground state (28 atoms, 12 k-points, 96-point k-mesh for the field's response in a reduced basis, spin-polarised): 36 min on 16 vCPUs (Intel Xeon).", "PBEsol DFPT permittivity and Born charges with their ground state (28 atoms, 45 k-points, further k-points of its own for the field's response, spin-polarised): 2.4 min on 16 vCPUs (Intel Xeon).", "PBEsol single point with band energies, 2 runs (28 atoms, 175 k-points, spin-polarised): 81 s (bands at 42 k-points) and 96 s (bands at 113 k-points) on 16 vCPUs (Intel Xeon).", "Together these used 20 vCPU-hours."]}}